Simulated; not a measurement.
{"material": "Cu₃Au(111) on RuO₂(101) (rutile structure)", "family": "metal films on metallic oxides", "design": {"metal": "Cu3Au(111)", "substrate": "RuO2(101)"}, "interface": "Cu₃Au(111) on RuO₂(101) (rutile structure)", "metal_structure": "L1₂", "model": "A clean film on a clean face, at 0 K. It is strained to a common cell with at least six of its atoms to a layer, and never to a smaller one or a multiple of that, even where the two lattices match, so it usually meets the face at many different sites. The work of adhesion is the work to part them, or twice the metal's surface energy if that is less. The contact angle follows from it by the Young–Dupré equation.", "method": "r²SCAN+rVV10 with PAW at 450 eV, in the DFT code. The learned potential PET-MAD searched for the face's reconstruction and the film's placing, and DFT relaxed the lowest that it found, with the ceramic's lower half held and the film's outer layers rigid. There is no dipole correction. Each material's crystal and surface energy, and an insulator's band edges, were calculated once beforehand, and aren't among this design's timed runs.", "check_against_measurements": {"summary": "No measurement of wetting was found for these crystals, so the values are unchecked. On insulating oxides and halides, the same method's changes were 0.73 J/m² off, against 0.84 for predicting none.", "properties": {}}, "known_limit": "There is no Hubbard U, and no spin unless the metal is a magnet, so the oxide's metal ions at the cut face may be poorly described.", "warnings": ["The film is perfectly ordered, and none of its elements is let gather at a face. Its contact angle is only formal."], "work_of_adhesion_J_per_m2": 1.93, "work_to_part_J_per_m2": 1.93, "work_to_part_before_sides_relax_J_per_m2": 2.1, "work_to_part_by_PET_MAD_J_per_m2": 1.4, "given_back_as_sides_relax_J_per_m2": {"film": 0.01, "ceramic": 0.16}, "contact_angle_degrees": 79, "metal_surface_energy_J_per_m2": 1.63, "ceramic_surface_energy_mean_of_both_faces_J_per_m2": 1.82, "first_layer_above_highest_ceramic_atom_angstrom": 1.89, "first_layer_to_nearest_ceramic_atom": {"Au–O": {"least_angstrom": 3.01, "mean_angstrom": 3.03, "film_atoms": 2, "film_atoms_near_the_least": 2, "near_means_within_angstrom": 0.35}, "Au–Ru": {"least_angstrom": 2.81, "mean_angstrom": 2.81, "film_atoms": 2, "film_atoms_near_the_least": 2, "near_means_within_angstrom": 0.35}, "Cu–O": {"least_angstrom": 1.91, "mean_angstrom": 2.29, "film_atoms": 6, "film_atoms_near_the_least": 4, "near_means_within_angstrom": 0.35}, "Cu–Ru": {"least_angstrom": 2.86, "mean_angstrom": 3.03, "film_atoms": 6, "film_atoms_near_the_least": 6, "near_means_within_angstrom": 0.35}}, "in_the_top_angstrom_of_a_cell_of_the_bare_face": "2 O and 2 Ru", "area_angstrom2": 48.6, "film_principal_strains": [0.0351, -0.0185], "angle_as_laid_between_film_shortest_in_plane_bond_and_face_shortest_repeat_degrees": 31.3, "k_mesh": [5, 3, 1], "crystals": ["RuO₂ is indexed in P42/mnm, with a = 4.467 Å, c = 3.104 Å, as DFT relaxed it. It started from the Crystallography Open Database's entry 9007541, which PET-MAD relaxed first.", "Cu₃Au is indexed in Pm-3m, with a = 3.716 Å, as DFT relaxed it. It started from the Crystallography Open Database's entry 9013496, which PET-MAD relaxed first."], "structure_relaxed_by_PET_MAD": {"cell_angstrom": [[-5.439, 0.0, 0.0], [0.0, -8.934, 0.0], [0.0, 0.0, 28.455]], "elements": ["O", "O", "O", "O", "Ru", "Ru", "Ru", "Ru", "O", "O", "O", "O", "O", "O", "O", "O", "Ru", "Ru", "Ru", "Ru", "O", "O", "O", "O", "O", "O", "O", "O", "Ru", "Ru", "Ru", "Ru", "O", "O", "O", "O", "O", "O", "O", "O", "Ru", "Ru", "Ru", "Ru", "O", "O", "O", "O", "Cu", "Cu", "Cu", "Cu", "Cu", "Cu", "Au", "Au", "Cu", "Cu", "Cu", "Cu", "Cu", "Cu", "Au", "Au", "Cu", "Cu", "Cu", "Cu", "Cu", "Cu", "Au", "Au", "Cu", "Cu", "Cu", "Cu", "Cu", "Cu", "Au", "Au"], "positions_angstrom": [[-4.715, -1.296, 5.501], [-4.715, -5.763, 5.501], [-1.996, -0.942, 5.5], [-1.996, -5.409, 5.5], [-3.49, -4.586, 6.234], [-3.49, -0.119, 6.234], [-0.77, -2.117, 6.234], [-0.77, -6.584, 6.234], [-2.409, -3.133, 6.985], [-2.409, -7.6, 6.985], [-5.129, -3.57, 6.985], [-5.129, -8.037, 6.985], [-0.999, -1.361, 7.987], [-0.999, -5.828, 7.987], [-3.719, -0.874, 7.987], [-3.719, -5.341, 7.987], [-5.311, -4.45, 8.744], [-5.311, -8.917, 8.744], [-2.591, -2.252, 8.743], [-2.591, -6.719, 8.743], [-4.193, -3.103, 9.532], [-4.193, -7.57, 9.532], [-1.473, -3.598, 9.532], [-1.473, -8.065, 9.532], [-2.765, -1.379, 10.52], [-2.765, -5.846, 10.52], [-0.046, -0.856, 10.52], [-0.046, -5.324, 10.519], [-1.649, -4.471, 11.315], [-1.647, -0.009, 11.317], [-4.367, -2.229, 11.317], [-4.366, -6.692, 11.317], [-0.529, -3.087, 12.073], [-0.527, -7.554, 12.078], [-3.248, -3.614, 12.075], [-3.248, -8.084, 12.076], [-4.554, -1.349, 13.079], [-4.55, -5.811, 13.073], [-1.834, -0.891, 13.072], [-1.837, -5.354, 13.075], [-3.436, -4.446, 13.865], [-3.434, -8.906, 13.848], [-0.715, -2.259, 13.859], [-0.713, -6.729, 13.844], [-2.23, -3.158, 14.591], [-2.215, -7.636, 14.591], [-4.954, -3.544, 14.59], [-4.936, -7.993, 14.59], [-7.575, -3.351, 16.497], [-4.843, -7.826, 16.492], [-6.209, -5.543, 16.602], [-3.484, -10.003, 16.603], [-4.893, -3.388, 16.502], [-7.607, -7.845, 16.494], [-3.477, -5.588, 16.5], [-6.196, -10.063, 16.504], [-4.839, -4.94, 18.678], [-7.561, -9.399, 18.674], [-3.497, -7.18, 18.649], [-6.218, -2.716, 18.647], [-7.58, -4.929, 18.675], [-4.864, -9.399, 18.681], [-6.215, -7.175, 18.652], [-3.503, -2.703, 18.661], [-7.574, -6.48, 20.81], [-4.854, -10.947, 20.81], [-3.494, -4.246, 20.81], [-6.214, -8.713, 20.81], [-4.854, -6.48, 20.81], [-7.574, -10.947, 20.81], [-6.214, -4.246, 20.81], [-3.494, -8.713, 20.81], [-7.574, -3.502, 22.955], [-4.854, -7.969, 22.955], [-6.214, -5.735, 22.955], [-3.494, -10.202, 22.955], [-4.854, -3.502, 22.955], [-7.574, -7.969, 22.955], [-3.494, -5.735, 22.955], [-6.214, -10.202, 22.955]]}, "structure_relaxed_by_DFT": {"cell_angstrom": [[-5.439, 0.0, 0.0], [0.0, -8.934, 0.0], [0.0, 0.0, 28.455]], "elements": ["O", "O", "O", "O", "Ru", "Ru", "Ru", "Ru", "O", "O", "O", "O", "O", "O", "O", "O", "Ru", "Ru", "Ru", "Ru", "O", "O", "O", "O", "O", "O", "O", "O", "Ru", "Ru", "Ru", "Ru", "O", "O", "O", "O", "O", "O", "O", "O", "Ru", "Ru", "Ru", "Ru", "O", "O", "O", "O", "Cu", "Cu", "Cu", "Cu", "Cu", "Cu", "Au", "Au", "Cu", "Cu", "Cu", "Cu", "Cu", "Cu", "Au", "Au", "Cu", "Cu", "Cu", "Cu", "Cu", "Cu", "Au", "Au", "Cu", "Cu", "Cu", "Cu", "Cu", "Cu", "Au", "Au"], "positions_angstrom": [[-4.715, -1.296, 5.501], [-4.715, -5.763, 5.501], [-1.996, -0.942, 5.5], [-1.996, -5.409, 5.5], [-3.49, -4.586, 6.234], [-3.49, -0.119, 6.234], [-0.77, -2.117, 6.234], [-0.77, -6.584, 6.234], [-2.409, -3.133, 6.985], [-2.409, -7.6, 6.985], [-5.129, -3.57, 6.985], [-5.129, -8.037, 6.985], [-0.999, -1.361, 7.987], [-0.999, -5.828, 7.987], [-3.719, -0.874, 7.987], [-3.719, -5.341, 7.987], [-5.311, -4.45, 8.744], [-5.311, -8.917, 8.744], [-2.591, -2.252, 8.743], [-2.591, -6.719, 8.743], [-4.193, -3.103, 9.532], [-4.193, -7.57, 9.532], [-1.473, -3.598, 9.532], [-1.473, -8.065, 9.532], [-2.751, -1.375, 10.522], [-2.753, -5.844, 10.523], [-0.031, -0.858, 10.523], [-0.033, -5.327, 10.521], [-1.644, -4.473, 11.312], [-1.644, -0.007, 11.314], [-4.363, -2.23, 11.313], [-4.364, -6.696, 11.314], [-0.531, -3.086, 12.054], [-0.53, -7.552, 12.064], [-3.251, -3.617, 12.056], [-3.251, -8.086, 12.061], [-4.554, -1.369, 13.078], [-4.556, -5.826, 13.068], [-1.836, -0.877, 13.07], [-1.835, -5.332, 13.077], [-3.462, -4.444, 13.845], [-3.457, -8.914, 13.843], [-0.744, -2.261, 13.84], [-0.737, -6.72, 13.844], [-2.274, -3.139, 14.556], [-2.248, -7.625, 14.548], [-4.994, -3.564, 14.551], [-4.965, -8.005, 14.549], [-7.542, -3.387, 16.449], [-4.822, -7.861, 16.445], [-6.194, -5.604, 16.474], [-3.47, -10.04, 16.474], [-4.894, -3.421, 16.454], [-7.605, -7.87, 16.442], [-3.47, -5.608, 16.414], [-6.186, -10.088, 16.421], [-4.838, -4.951, 18.573], [-7.565, -9.402, 18.562], [-3.494, -7.18, 18.554], [-6.213, -2.713, 18.563], [-7.562, -4.93, 18.559], [-4.852, -9.405, 18.574], [-6.21, -7.183, 18.564], [-3.502, -2.709, 18.558], [-7.571, -6.472, 20.684], [-4.851, -10.939, 20.684], [-3.492, -4.238, 20.684], [-6.211, -8.705, 20.684], [-4.851, -6.472, 20.684], [-7.571, -10.939, 20.684], [-6.211, -4.238, 20.684], [-3.492, -8.705, 20.684], [-7.571, -3.494, 22.83], [-4.851, -7.961, 22.83], [-6.211, -5.727, 22.83], [-3.492, -10.194, 22.83], [-4.851, -3.494, 22.83], [-7.571, -7.961, 22.83], [-3.492, -5.727, 22.83], [-6.211, -10.194, 22.83]]}, "run_times": ["search of a film's placings with PET-MAD (80 atoms): 100 s on 16 vCPUs (AMD EPYC).", "r²SCAN+rVV10 relaxation of a slab, 5 runs (32 to 80 atoms): 58 to 159 s each on 16 vCPUs (AMD EPYC, Intel Xeon)."]}